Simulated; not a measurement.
{"formula": "CoAuF6", "space_group": "P-1", "property": "surface energy and band edges", "of": {"face": "(-2 1 2)", "termination": "half a plane of F, with half a plane of F at 1.25 Å and F at 1.41 Å beneath it as cut"}, "method": {"name": "r²SCAN+U+rVV10 (U = 2.3 eV on Co) on a slab, with HSE06 for the band edges that are marked so", "program": "dft", "known_error": "Magnets with a gap are untested, and on ten faces of other crystals ionisation energies were on average 0.8 eV too low in r²SCAN and 0.4 eV off in HSE06, and up to 1.7 and 1.1 too low. No slab in those tests had a U."}, "notes": ["The slab was started in the crystal's magnetic order, and no other was tried at the face.", "The band edges are the crystal's own, and leave out the face's states in the gap.", "Layers, chains or molecules can stay where the learned potential left them, with forces under the limit, so the outer atoms' moves are unsure.", "The moments are sizes, for each element's outermost atoms, however deep those lie. Each is within a sphere whose radius is about 0.4 of its atom's shortest bond, so a change in that bond at the face changes the value by that alone.", "The cut isn't flat, but goes round some atoms.", "The cut breaks 6.7 Co–F (2.02 Å) bonds per nm², besides 3.4 Au–F (2.70 Å) contacts, for the two new faces together.", "In the slab's middle, the orbitals that have a U started from the crystal's own filling. Near its faces they went on from a thinner slab's, which had started from that too. The free atoms were slightly shaken. The outer ions' other fillings weren't searched, and one may lie lower.", "The slab is bare and stoichiometric. A learned potential (PET-OMat) chose its cut and starting positions, from which r²SCAN+U+rVV10 relaxed it, with its middle held. A reconstruction may have been missed.", "The values leave out spin–orbit coupling.", "The remaining notes are on the crystal's structure and ground state.", "In our tests on five chlorides and bromides, the gap in r²SCAN with a U was up to 1.5 eV too narrow. We have tested no fluoride, whose gap may be several eV too narrow.", "r²SCAN+U+rVV10 can choose the wrong magnetic order, or give one to a crystal that really has none."], "caution": "Some of these results are doubtful; see the notes after them.", "structure": {"cell": {"a": 4.855, "b": 5.247, "c": 5.343, "alpha": 111.47, "beta": 91.17, "gamma": 121.39}, "sites": [["Co", "1a", 0, 0, 0], ["Au", "1f", 0.5, 0, 0.5], ["F", "2i", 0.081, 0.8152, 0.2465], ["F", "2i", 0.2455, 0.8499, 0.7507], ["F", "2i", 0.3731, 0.3923, 0.2036]], "relaxed_in": "r²SCAN+U+rVV10 (U = 2.3 eV on Co)", "starting_structure": "a calculated one from the Alexandria database", "slab": {"atoms": 96, "thickness_A": 21.0, "surface_cell": {"a": 7.15, "b": 8.98, "gamma": 68.0}}}, "values": {"surface_energy_J_per_m2": 0.48, "ionisation_energy_eV": 9.5, "electron_affinity_eV": 7.69, "ionisation_energy_hse06_eV": 10.65, "electron_affinity_hse06_eV": 7.31, "gap_at_face_eV": 1.57, "filled_surface_states_above_valence_top_eV": 0.23, "tensile_surface_stress_averaged_over_directions_N_per_m": 0.2, "outer_atoms_move_out_from_slab_middle_A": {"F": 0.09}, "moment_within_spheres_of_topmost_atoms_μB": {"Co": 2.9}, "their_moment_within_spheres_in_the_crystal_μB": {"Co": 2.97}}, "ground_state": {"method": "r²SCAN+U+rVV10", "program": "dft", "energy_above_hull_meV_per_atom": 14, "magnetic_order": "antiferromagnetic"}, "notes_on_the_results": {"notes": ["In HSE06 the crystal and the slab may have their open shells in different states, so its band edges are less sure."]}, "run_times": {"this_property": ["The learned potential PET-OMat, first guess at the structure, which DFT may not use (16 atoms): 12 s on 4 vCPUs (AMD EPYC).", "The learned potential PET-OMat, screening and relaxations of candidate slabs, 5 runs: from 8 s (at most 96 atoms) to 9.7 min (at most 96 atoms, 13 faces) on 16 vCPUs (AMD EPYC), summing to 23 min.", "r²SCAN+U+rVV10 relaxation in a fixed cell, 9 runs (spin-polarised): from 28 s (16 atoms, 63 k-points, 7 steps) to 11 min (160 atoms, 6 k-points, cell with vacuum, 7 steps) on 16 vCPUs (AMD EPYC), summing to 31 min.", "r²SCAN+U+rVV10 single point, 12 runs (spin-polarised): from 11 s (16 atoms, 60 k-points) to 5.4 min (160 atoms, 6 k-points, cell with vacuum) on 16 vCPUs (AMD EPYC), summing to 16 min.", "r²SCAN+U+rVV10 single point with band energies, 4 runs (spin-polarised): from 5 s (16 atoms, 36 k-points, bands at 1 k-point) to 15 min (160 atoms, 6 k-points, bands at 17 k-points, cell with vacuum) on 16 vCPUs (AMD EPYC), summing to 22 min.", "HSE06 single point with band energies (16 atoms, 36 k-points, bands at 2 k-points, spin-polarised): 42 s on 16 vCPUs (AMD EPYC).", "HSE06 single point (32 atoms, 9 k-points, spin-polarised, cell with vacuum): 22 min on 16 vCPUs (AMD EPYC).", "HSE06 single point, 2 runs (spin-polarised, cell with vacuum): 89 min (64 atoms, 4 k-points) and 95 min (112 atoms, 2 k-points) on 32 vCPUs (AMD EPYC).", "HSE06 single point, with its SCF unconverged (112 atoms, 2 k-points, spin-polarised, cell with vacuum): 43 min on 32 vCPUs (Intel Xeon).", "Together these used 151 vCPU-hours.", "These runs were for 3 cuts of its faces together."]}}